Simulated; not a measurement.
{"material": "VNi₂ on Si(111)", "family": "metallic compounds on silicon and germanium", "design": {"semiconductor": "Si", "face": "(111)", "contact": "VNi2"}, "name": "VNi₂ on Si(111)", "semiconductor": "Si", "semiconductor_face": "(111)", "contact": "VNi2", "contact_structure": "relaxed from COD 1523674", "contact_space_group": "Immm", "spin": "none, so any magnetic order is left out", "terminating_element": null, "segregated_element": null, "method": "Periodic cells of alternating semiconductor and contact, each with two interfaces and its own orientation of the contact, which takes the strain. The learned potential PET-MAD chose each cell's endings and arrangement. Our DFT code then relaxed all but the semiconductor's middle in r²SCAN (PAW, 480 eV). A barrier joins r²SCAN's Fermi level to the bulk's HSE06 band edges through the electrostatic potential in that middle, with spin–orbit coupling in the valence edge. It and the interface energy are means of the cell's two interfaces. The interface energy is against the bulk semiconductor and the strained contact, whose strain energy is the learned potential's, at the chemical potentials given, which are in the middle of any range that is left free, and against the pure element for any added atoms. That with no reservoir has each cell at the potentials that favour it least, of those that the two crystals allow. A relaxation has settled once its forces are under 0.12 eV/Å and the next step promises under 0.03 eV, or once they are under 0.35 eV/Å and two steps have gained under 0.03 eV.", "check_against_measurements": {"summary": "This method failed its comparison with measurements on such contacts. Against published barriers of 12 compound contacts on Si and Ge, half of them sputtered nitrides and most with one reading, it was 0.30 eV off (root mean square). The difference between two contacts was 0.36 eV off, which is worse than the 0.26 eV of predicting none, and had the right sign in only 7 of 18 pairs that differ by 0.2 eV or more. Three of the nitrides, including the worst miss, had an amorphous layer at the interface, which the calculation lacks, but it fails without them too. SiGe and interface energies are unchecked. So these values are this method's, and aren't known to be a real contact's.", "properties": {}}, "notes": ["every interface is clean and at 0 K; the search lets the outer 3 to 4 Å of each crystal mix, which for a reactive metal can take up most or all of the contact, as that may be only 11 Å thick", "the search is short and can miss the lowest arrangement, and the barriers have no image lowering or band bending", "the k-mesh is shifted to leave out the zone's centre, so states at a band's very edge aren't sampled; a negative barrier means that the Fermi level lies in the band, and its size is rough", "VASP supplied the band edges' small steps from the k-mesh to the true extrema, and the spin–orbit shift"], "caution": "Some of these results are doubtful; see the notes after them.", "electron_barrier_eV": 0.54, "hole_barrier_eV": 0.58, "hse06_band_gap_eV": 1.12, "interface_energy_J_per_m2": -0.27, "interface_energy_with_no_reservoir_J_per_m2": -0.03, "values_are": "means over the cells", "cells_without_a_result": 0, "barrier_standard_error_eV": 0.08, "barrier_standard_error_is": "from the difference between a cell's two interfaces", "chemical_potentials_against_the_elements_eV": {"Si": 0.0, "V": -0.34, "Ni": -0.17}, "cells": [{"contact_face": "(001)", "contact_strains_percent": [2.5, -5.8], "area_angstrom2": 51.3, "formula": "Ni50Si61V18", "electron_barrier_eV": 0.5, "hole_barrier_eV": 0.62, "interface_energy_J_per_m2": -0.4, "rough_electron_barriers_at_the_semiconductors_upper_and_lower_faces_from_the_field_in_its_middle_eV": [0.28, 0.72], "depth_of_the_deepest_atom_whose_bonding_differs_from_the_bulks_angstrom": 3.9, "k_mesh": [4, 4, 1], "largest_force_eV_per_angstrom": 0.071, "relaxation_settled": true, "thickest_mixed_layer_angstrom": 2.7, "contact_atoms": 68, "contact_atoms_over_3.6_angstrom_from_the_semiconductors": 33, "structure_from_the_learned_potential": {"lattice_angstrom": [[0.0, 6.662, 0.0], [-7.693, 0.0, 0.0], [-2.098, 0.02, 36.547]], "species": ["V", "V", "V", "V", "V", "V", "Ni", "Ni", "Ni", "Ni", "Ni", "Ni", "Si", "Si", "Ni", "Ni", "Ni", "Ni", "Si", "Si", "Ni", "Si", "Ni", "Si", "Si", "Si", "Si", "Si", "Si", "Si", "Si", "Si", "Si", "Si", "Si", "Si", "Si", "Si", "Si", "Si", "Si", "Si", "Si", "Si", "Si", "Si", "Si", "Si", "Si", "Si", "Si", "Si", "Si", "Si", "Si", "Si", "Si", "Si", "Si", "Si", "Si", "Si", "Si", "Si", "Si", "Si", "Si", "Si", "Si", "Si", "Si", "Si", "Ni", "Ni", "Ni", "Ni", "Si", "Si", "Ni", "Si", "Si", "Ni", "Ni", "Ni", "Si", "Si", "Si", "Ni", "Ni", "Ni", "Ni", "Ni", "Ni", "V", "V", "V", "V", "V", "V", "Ni", "Ni", "Ni", "Ni", "Ni", "Ni", "Ni", "Ni", "Ni", "Ni", "Ni", "Ni", "V", "V", "V", "V", "V", "V", "Ni", "Ni", "Ni", "Ni", "Ni", "Ni", "Ni", "Ni", "Ni", "Ni", "Ni", "Ni"], "cartesian_positions_angstrom": [[-4.202, 5.029, -14.382], [-4.15, 1.698, -14.378], [-6.761, 1.706, -14.328], [-1.581, 5.045, -14.317], [-1.616, 1.686, -14.304], [-6.735, 5.026, -14.305], [-5.421, 3.324, -13.055], [-0.368, 3.358, -13.047], [-0.258, 0.047, -13.022], [-2.973, -0.006, -13.016], [-2.865, 3.402, -12.996], [-5.479, 0.074, -12.968], [-4.237, 4.989, -11.781], [-4.118, 1.748, -11.761], [-1.567, 5.204, -11.62], [-1.635, 1.524, -11.609], [-6.675, 4.871, -11.567], [-6.721, 1.859, -11.553], [-0.636, 3.362, -10.749], [0.014, 0.027, -10.634], [-2.977, 3.418, -10.548], [-2.857, -0.022, -10.493], [-5.153, 0.074, -10.521], [-5.437, 3.333, -10.371], [-1.951, 3.299, -8.422], [-3.874, -0.021, -8.308], [-0.025, -0.006, -8.255], [-5.756, 3.353, -8.081], [-3.796, 4.449, -7.455], [-1.946, 1.127, -7.479], [-5.79, 1.098, -7.469], [-0.059, 4.43, -7.476], [-5.77, 1.11, -5.104], [0.0, 4.442, -5.104], [-1.923, 1.11, -5.104], [-3.846, 4.442, -5.104], [-3.846, 2.221, -4.318], [-5.77, 5.552, -4.318], [0.0, 2.221, -4.318], [-1.923, 5.552, -4.318], [-3.846, 2.221, -1.963], [-5.77, 5.552, -1.963], [0.0, 2.221, -1.963], [-1.923, 5.552, -1.963], [-1.923, 3.331, -1.178], [-3.846, 6.662, -1.178], [-5.77, 3.331, -1.178], [0.0, 6.662, -1.178], [-1.923, 3.331, 1.178], [-3.846, 6.662, 1.178], [-5.77, 3.331, 1.178], [0.0, 6.662, 1.178], [0.0, 4.442, 1.963], [-1.923, 1.11, 1.963], [-3.846, 4.442, 1.963], [-5.77, 1.11, 1.963], [0.0, 4.442, 4.318], [-1.923, 1.11, 4.318], [-3.846, 4.442, 4.318], [-5.77, 1.11, 4.318], [-5.77, 5.552, 5.104], [0.0, 2.221, 5.104], [-1.923, 5.552, 5.104], [-3.846, 2.221, 5.104], [-3.819, 2.294, 7.422], [-5.633, 5.759, 7.448], [-7.603, 2.248, 7.478], [-1.906, 5.694, 7.473], [-1.91, 3.403, 8.082], [-5.688, 3.426, 8.152], [-3.738, 0.176, 8.425], [-7.717, 0.043, 8.444], [-6.333, 5.097, 9.492], [-0.956, 2.03, 9.671], [-1.421, 4.88, 9.803], [-2.816, 0.472, 10.582], [-2.684, 3.155, 10.639], [-5.052, 3.517, 10.652], [-7.665, 0.023, 10.723], [-5.098, 6.629, 10.794], [-7.486, 3.579, 10.811], [-6.238, 1.791, 11.729], [-3.572, 5.033, 11.777], [-6.232, 5.059, 11.967], [-1.0, 1.623, 11.991], [-1.276, 5.207, 12.08], [-3.954, 1.681, 12.174], [-2.43, 3.204, 13.102], [-7.635, 3.422, 13.161], [-2.447, 0.219, 13.201], [-4.982, 3.44, 13.221], [-4.997, -0.0, 13.254], [-7.551, 0.051, 13.245], [-3.652, 5.042, 14.489], [-6.246, 1.735, 14.522], [-6.294, 5.041, 14.567], [-1.196, 5.048, 14.599], [-1.088, 1.727, 14.636], [-3.785, 1.728, 14.696], [-4.993, 3.436, 15.82], [-4.993, 0.009, 15.82], [-7.55, 3.397, 15.811], [-7.545, 0.049, 15.814], [-2.428, 3.378, 15.817], [-2.43, 0.065, 15.82], [-6.26, 1.723, 17.085], [-6.281, 5.053, 17.131], [-1.136, 1.72, 17.115], [-1.143, 5.056, 17.114], [-3.722, 1.722, 17.132], [-3.695, 5.053, 17.111], [-7.551, 0.06, 18.392], [-7.554, 3.382, 18.389], [-2.425, 0.053, 18.397], [-2.424, 3.389, 18.397], [-4.99, 0.051, 18.392], [-4.989, 3.391, 18.396], [-6.264, 1.721, 19.664], [-6.277, 5.052, 19.672], [-1.151, 1.719, 19.67], [-1.143, 5.054, 19.678], [-3.708, 1.721, 19.682], [-3.7, 5.052, 19.673], [-7.56, 0.068, 20.963], [-7.559, 3.375, 20.944], [-2.426, 0.056, 20.965], [-2.427, 3.388, 20.959], [-4.987, 0.045, 20.955], [-4.981, 3.399, 20.966]]}, "structure_relaxed_in_r2scan": {"lattice_angstrom": [[0.0, 6.662, 0.0], [-7.693, 0.0, 0.0], [-2.122, 0.037, 36.569]], "species": ["V", "V", "V", "V", "V", "V", "Ni", "Ni", "Ni", "Ni", "Ni", "Ni", "Si", "Si", "Ni", "Ni", "Ni", "Ni", "Si", "Si", "Ni", "Si", "Ni", "Si", "Si", "Si", "Si", "Si", "Si", "Si", "Si", "Si", "Si", "Si", "Si", "Si", "Si", "Si", "Si", "Si", "Si", "Si", "Si", "Si", "Si", "Si", "Si", "Si", "Si", "Si", "Si", "Si", "Si", "Si", "Si", "Si", "Si", "Si", "Si", "Si", "Si", "Si", "Si", "Si", "Si", "Si", "Si", "Si", "Si", "Si", "Si", "Si", "Ni", "Ni", "Ni", "Ni", "Si", "Si", "Ni", "Si", "Si", "Ni", "Ni", "Ni", "Si", "Si", "Si", "Ni", "Ni", "Ni", "Ni", "Ni", "Ni", "V", "V", "V", "V", "V", "V", "Ni", "Ni", "Ni", "Ni", "Ni", "Ni", "Ni", "Ni", "Ni", "Ni", "Ni", "Ni", "V", "V", "V", "V", "V", "V", "Ni", "Ni", "Ni", "Ni", "Ni", "Ni", "Ni", "Ni", "Ni", "Ni", "Ni", "Ni"], "cartesian_positions_angstrom": [[-4.171, 5.01, -14.39], [-4.133, 1.686, -14.386], [-6.722, 1.69, -14.345], [-1.561, 5.039, -14.334], [-1.582, 1.668, -14.324], [-6.703, 5.018, -14.329], [-5.388, 3.32, -13.06], [-0.33, 3.351, -13.064], [-0.222, 0.034, -13.03], [-2.934, -0.013, -13.017], [-2.83, 3.382, -13.005], [-5.439, 0.049, -12.969], [-4.185, 4.962, -11.78], [-4.1, 1.74, -11.772], [-1.529, 5.202, -11.627], [-1.587, 1.499, -11.625], [-6.641, 4.84, -11.56], [-6.668, 1.862, -11.554], [-0.603, 3.345, -10.774], [0.095, 0.015, -10.613], [-2.923, 3.375, -10.578], [-2.797, -0.025, -10.493], [-5.077, 0.044, -10.544], [-5.398, 3.333, -10.343], [-2.015, 3.311, -8.403], [-3.92, -0.011, -8.324], [-0.075, 0.008, -8.246], [-5.778, 3.362, -8.071], [-3.829, 4.471, -7.435], [-1.995, 1.128, -7.48], [-5.828, 1.101, -7.46], [-0.092, 4.434, -7.488], [-5.77, 1.11, -5.104], [0.0, 4.442, -5.104], [-1.923, 1.11, -5.104], [-3.846, 4.442, -5.104], [-3.846, 2.221, -4.318], [-5.77, 5.552, -4.318], [0.0, 2.221, -4.318], [-1.923, 5.552, -4.318], [-3.846, 2.221, -1.963], [-5.77, 5.552, -1.963], [0.0, 2.221, -1.963], [-1.923, 5.552, -1.963], [-1.923, 3.331, -1.178], [-3.846, 6.662, -1.178], [-5.77, 3.331, -1.178], [0.0, 6.662, -1.178], [-1.923, 3.331, 1.178], [-3.846, 6.662, 1.178], [-5.77, 3.331, 1.178], [0.0, 6.662, 1.178], [0.0, 4.442, 1.963], [-1.923, 1.11, 1.963], [-3.846, 4.442, 1.963], [-5.77, 1.11, 1.963], [0.0, 4.442, 4.318], [-1.923, 1.11, 4.318], [-3.846, 4.442, 4.318], [-5.77, 1.11, 4.318], [-5.77, 5.552, 5.104], [0.0, 2.221, 5.104], [-1.923, 5.552, 5.104], [-3.846, 2.221, 5.104], [-3.805, 2.294, 7.424], [-5.616, 5.763, 7.453], [-7.593, 2.256, 7.478], [-1.888, 5.705, 7.47], [-1.889, 3.408, 8.063], [-5.677, 3.439, 8.134], [-3.714, 0.176, 8.43], [-7.708, 0.044, 8.446], [-6.344, 5.093, 9.484], [-0.966, 2.036, 9.671], [-1.406, 4.861, 9.812], [-2.819, 0.484, 10.58], [-2.701, 3.142, 10.612], [-5.056, 3.507, 10.645], [-7.666, 0.028, 10.726], [-5.12, 6.63, 10.8], [-7.484, 3.562, 10.812], [-6.228, 1.802, 11.731], [-3.578, 5.031, 11.732], [-6.229, 5.04, 11.976], [-0.996, 1.611, 12.006], [-1.286, 5.21, 12.087], [-3.937, 1.684, 12.174], [-2.432, 3.218, 13.077], [-7.65, 3.427, 13.163], [-2.454, 0.199, 13.215], [-4.962, 3.427, 13.232], [-4.994, 0.017, 13.241], [-7.55, 0.041, 13.251], [-3.669, 5.035, 14.497], [-6.252, 1.739, 14.54], [-6.278, 5.04, 14.588], [-1.187, 5.051, 14.614], [-1.108, 1.734, 14.644], [-3.762, 1.734, 14.71], [-4.991, 3.433, 15.824], [-4.991, 0.016, 15.809], [-7.554, 3.395, 15.796], [-7.543, 0.056, 15.801], [-2.433, 3.389, 15.825], [-2.43, 0.058, 15.814], [-6.259, 1.723, 17.09], [-6.285, 5.056, 17.138], [-1.139, 1.72, 17.118], [-1.138, 5.06, 17.127], [-3.72, 1.718, 17.142], [-3.697, 5.06, 17.122], [-7.55, 0.066, 18.403], [-7.554, 3.382, 18.396], [-2.422, 0.059, 18.409], [-2.425, 3.39, 18.409], [-4.992, 0.05, 18.404], [-4.985, 3.396, 18.402], [-6.26, 1.729, 19.664], [-6.276, 5.052, 19.675], [-1.153, 1.722, 19.674], [-1.142, 5.056, 19.679], [-3.706, 1.718, 19.688], [-3.701, 5.06, 19.678], [-7.552, 0.068, 20.97], [-7.557, 3.381, 20.956], [-2.418, 0.057, 20.981], [-2.432, 3.391, 20.974], [-4.994, 0.052, 20.971], [-4.973, 3.395, 20.983]]}}, {"contact_face": "(013)", "contact_strains_percent": [2.5, 2.4], "area_angstrom2": 51.3, "formula": "Ni45Si64V18", "electron_barrier_eV": 0.57, "hole_barrier_eV": 0.55, "interface_energy_J_per_m2": -0.21, "rough_electron_barriers_at_the_semiconductors_upper_and_lower_faces_from_the_field_in_its_middle_eV": [0.72, 0.42], "depth_of_the_deepest_atom_whose_bonding_differs_from_the_bulks_angstrom": 4.0, "k_mesh": [4, 4, 1], "largest_force_eV_per_angstrom": 0.044, "relaxation_settled": true, "thickest_mixed_layer_angstrom": 2.6, "contact_atoms": 63, "contact_atoms_over_3.6_angstrom_from_the_semiconductors": 28, "structure_from_the_learned_potential": {"lattice_angstrom": [[7.693, 0.0, 0.0], [-3.846, 6.662, 0.0], [-3.787, 2.07, 36.825]], "species": ["V", "V", "Ni", "Ni", "V", "Ni", "Ni", "Ni", "Ni", "Si", "Si", "Si", "Si", "V", "Ni", "Ni", "Ni", "Ni", "Ni", "Si", "Ni", "Si", "Si", "Si", "Ni", "V", "Si", "Si", "Si", "Si", "Si", "Si", "Si", "Si", "Si", "Si", "Si", "Si", "Si", "Si", "Si", "Si", "Si", "Si", "Si", "Si", "Si", "Si", "Si", "Si", "Si", "Si", "Si", "Si", "Si", "Si", "Si", "Si", "Si", "Si", "Si", "Si", "Si", "Si", "Si", "Si", "Si", "Si", "Si", "Si", "Si", "Si", "Si", "Si", "Ni", "Si", "Si", "Si", "Ni", "Si", "Si", "Si", "Ni", "Ni", "Ni", "Ni", "Ni", "V", "Ni", "Si", "Si", "V", "Ni", "Ni", "Ni", "V", "Ni", "Ni", "V", "Ni", "Ni", "Ni", "Ni", "V", "V", "V", "Ni", "Ni", "Ni", "Ni", "Ni", "Ni", "V", "V", "V", "Ni", "Ni", "Ni", "Ni", "Ni", "Ni", "V", "V", "V", "Ni", "Ni", "Ni"], "cartesian_positions_angstrom": [[4.49, 1.289, -14.442], [-0.476, 1.299, -14.42], [2.07, 5.827, -14.378], [-0.565, 5.78, -14.312], [1.96, 1.375, -14.306], [-3.139, 5.783, -14.269], [3.266, 3.594, -14.288], [0.759, 3.644, -14.219], [-1.829, 3.486, -14.076], [0.839, 5.634, -12.515], [-1.794, 5.242, -12.482], [4.255, 2.776, -12.419], [-0.256, 2.772, -12.394], [3.204, 5.078, -12.296], [3.216, 0.634, -12.226], [5.828, 1.038, -12.164], [1.972, 2.707, -12.109], [0.676, 0.535, -12.108], [-1.829, 3.357, -10.758], [1.298, 4.194, -10.594], [-0.534, 5.576, -10.421], [4.366, 1.298, -10.36], [-2.93, 5.55, -10.34], [-0.564, 1.358, -10.298], [3.452, 3.54, -10.138], [1.911, 1.194, -9.88], [5.785, 3.32, -8.432], [-0.002, 6.617, -8.341], [1.946, 3.356, -8.304], [0.023, 0.052, -8.222], [3.906, 4.435, -7.504], [-0.016, 4.404, -7.485], [5.739, 1.133, -7.473], [1.965, 1.129, -7.41], [1.923, 1.11, -5.104], [0.0, 4.442, -5.104], [5.77, 1.11, -5.104], [3.846, 4.442, -5.104], [3.846, 2.221, -4.318], [1.923, 5.552, -4.318], [0.0, 2.221, -4.318], [-1.923, 5.552, -4.318], [3.846, 2.221, -1.963], [1.923, 5.552, -1.963], [0.0, 2.221, -1.963], [-1.923, 5.552, -1.963], [-1.923, 3.331, -1.178], [-3.846, 6.662, -1.178], [1.923, 3.331, -1.178], [0.0, 6.662, -1.178], [-1.923, 3.331, 1.178], [-3.846, 6.662, 1.178], [1.923, 3.331, 1.178], [0.0, 6.662, 1.178], [0.0, 4.442, 1.963], [1.923, 1.11, 1.963], [3.846, 4.442, 1.963], [5.77, 1.11, 1.963], [0.0, 4.442, 4.318], [1.923, 1.11, 4.318], [3.846, 4.442, 4.318], [5.77, 1.11, 4.318], [1.923, 5.552, 5.104], [3.846, 2.221, 5.104], [-1.923, 5.552, 5.104], [0.0, 2.221, 5.104], [1.905, 5.546, 7.448], [3.807, 2.225, 7.471], [-1.912, 5.582, 7.474], [-0.005, 2.123, 7.489], [5.778, 3.332, 8.135], [1.874, 3.342, 8.278], [3.809, 6.548, 8.389], [0.037, 6.665, 8.386], [0.852, 3.14, 10.333], [-1.806, 3.597, 10.449], [3.076, 3.673, 10.519], [4.563, 1.226, 10.551], [4.219, 5.692, 10.562], [-0.58, 1.156, 10.603], [-0.043, 5.384, 10.602], [1.922, 1.024, 10.738], [4.623, 2.744, 12.279], [5.883, 0.166, 12.283], [-0.54, 2.71, 12.364], [3.398, 0.448, 12.375], [2.108, 2.72, 12.446], [-1.741, 5.021, 12.489], [0.716, 0.496, 12.548], [3.411, 4.931, 12.691], [0.829, 4.682, 12.742], [5.904, 1.876, 14.418], [0.778, 6.353, 14.445], [4.677, 4.141, 14.435], [-1.765, 6.411, 14.454], [3.387, 1.916, 14.474], [3.326, 6.383, 14.51], [-0.535, 4.141, 14.474], [0.765, 1.946, 14.514], [2.12, 4.152, 14.514], [0.791, 3.426, 16.481], [3.37, 3.408, 16.477], [-1.779, 3.392, 16.445], [-3.057, 5.63, 16.476], [-0.498, 5.635, 16.48], [2.066, 5.638, 16.518], [4.641, 1.192, 16.473], [-0.496, 1.208, 16.488], [2.073, 1.209, 16.485], [0.786, 0.449, 18.483], [3.364, 0.454, 18.484], [5.92, 0.464, 18.506], [4.65, 2.688, 18.478], [-0.5, 2.688, 18.477], [2.072, 2.686, 18.483], [0.792, 4.916, 18.507], [3.352, 4.913, 18.503], [-1.775, 4.91, 18.476], [4.644, 4.206, 20.498], [-0.504, 4.186, 20.491], [2.066, 4.18, 20.524], [0.809, 6.392, 20.536], [3.333, 6.384, 20.529], [-1.768, 6.412, 20.466], [0.781, 1.94, 20.48], [3.379, 1.96, 20.479], [5.916, 1.973, 20.534]]}, "structure_relaxed_in_r2scan": {"lattice_angstrom": [[7.693, 0.0, 0.0], [-3.846, 6.662, 0.0], [-3.771, 2.077, 36.869]], "species": ["V", "V", "Ni", "Ni", "V", "Ni", "Ni", "Ni", "Ni", "Si", "Si", "Si", "Si", "V", "Ni", "Ni", "Ni", "Ni", "Ni", "Si", "Ni", "Si", "Si", "Si", "Ni", "V", "Si", "Si", "Si", "Si", "Si", "Si", "Si", "Si", "Si", "Si", "Si", "Si", "Si", "Si", "Si", "Si", "Si", "Si", "Si", "Si", "Si", "Si", "Si", "Si", "Si", "Si", "Si", "Si", "Si", "Si", "Si", "Si", "Si", "Si", "Si", "Si", "Si", "Si", "Si", "Si", "Si", "Si", "Si", "Si", "Si", "Si", "Si", "Si", "Ni", "Si", "Si", "Si", "Ni", "Si", "Si", "Si", "Ni", "Ni", "Ni", "Ni", "Ni", "V", "Ni", "Si", "Si", "V", "Ni", "Ni", "Ni", "V", "Ni", "Ni", "V", "Ni", "Ni", "Ni", "Ni", "V", "V", "V", "Ni", "Ni", "Ni", "Ni", "Ni", "Ni", "V", "V", "V", "Ni", "Ni", "Ni", "Ni", "Ni", "Ni", "V", "V", "V", "Ni", "Ni", "Ni"], "cartesian_positions_angstrom": [[4.511, 1.271, -14.471], [-0.513, 1.281, -14.452], [2.065, 5.79, -14.418], [-0.55, 5.76, -14.334], [1.951, 1.355, -14.33], [-3.156, 5.766, -14.311], [3.276, 3.57, -14.324], [0.768, 3.609, -14.256], [-1.839, 3.473, -14.083], [0.873, 5.716, -12.515], [-1.793, 5.29, -12.513], [4.224, 2.787, -12.42], [-0.243, 2.761, -12.428], [3.2, 5.066, -12.314], [3.219, 0.661, -12.283], [5.807, 1.119, -12.158], [1.955, 2.708, -12.156], [0.643, 0.515, -12.132], [-1.811, 3.462, -10.808], [1.264, 4.184, -10.63], [-0.495, 5.651, -10.46], [4.337, 1.264, -10.373], [-2.92, 5.528, -10.35], [-0.579, 1.478, -10.325], [3.432, 3.51, -10.196], [1.851, 1.168, -9.897], [5.798, 3.309, -8.45], [-0.031, 6.588, -8.347], [1.966, 3.359, -8.319], [0.021, 0.044, -8.252], [3.92, 4.423, -7.488], [-0.009, 4.382, -7.472], [5.712, 1.125, -7.484], [1.949, 1.142, -7.409], [1.923, 1.11, -5.104], [0.0, 4.442, -5.104], [5.77, 1.11, -5.104], [3.846, 4.442, -5.104], [3.846, 2.221, -4.318], [1.923, 5.552, -4.318], [0.0, 2.221, -4.318], [-1.923, 5.552, -4.318], [3.846, 2.221, -1.963], [1.923, 5.552, -1.963], [0.0, 2.221, -1.963], [-1.923, 5.552, -1.963], [-1.923, 3.331, -1.178], [-3.846, 6.662, -1.178], [1.923, 3.331, -1.178], [0.0, 6.662, -1.178], [-1.923, 3.331, 1.178], [-3.846, 6.662, 1.178], [1.923, 3.331, 1.178], [0.0, 6.662, 1.178], [0.0, 4.442, 1.963], [1.923, 1.11, 1.963], [3.846, 4.442, 1.963], [5.77, 1.11, 1.963], [0.0, 4.442, 4.318], [1.923, 1.11, 4.318], [3.846, 4.442, 4.318], [5.77, 1.11, 4.318], [1.923, 5.552, 5.104], [3.846, 2.221, 5.104], [-1.923, 5.552, 5.104], [0.0, 2.221, 5.104], [1.912, 5.535, 7.447], [3.806, 2.25, 7.467], [-1.891, 5.606, 7.474], [-0.012, 2.116, 7.468], [5.785, 3.35, 8.141], [1.846, 3.336, 8.282], [3.813, 6.542, 8.379], [0.066, 6.687, 8.381], [0.834, 3.188, 10.385], [-1.751, 3.588, 10.456], [3.073, 3.637, 10.528], [4.561, 1.246, 10.545], [4.193, 5.665, 10.567], [-0.576, 1.124, 10.601], [0.019, 5.421, 10.612], [1.939, 1.074, 10.781], [4.623, 2.767, 12.293], [5.843, 0.085, 12.259], [-0.593, 2.669, 12.382], [3.406, 0.458, 12.406], [2.116, 2.715, 12.492], [-1.745, 5.037, 12.432], [0.662, 0.501, 12.547], [3.399, 4.888, 12.71], [0.803, 4.596, 12.747], [5.88, 1.883, 14.407], [0.775, 6.324, 14.458], [4.674, 4.158, 14.449], [-1.794, 6.424, 14.433], [3.38, 1.926, 14.496], [3.291, 6.381, 14.508], [-0.579, 4.158, 14.479], [0.738, 1.951, 14.524], [2.111, 4.146, 14.544], [0.773, 3.418, 16.49], [3.371, 3.388, 16.495], [-1.79, 3.368, 16.443], [-3.063, 5.636, 16.476], [-0.514, 5.631, 16.486], [2.065, 5.621, 16.543], [4.643, 1.176, 16.477], [-0.513, 1.203, 16.492], [2.07, 1.209, 16.491], [0.774, 0.438, 18.488], [3.364, 0.444, 18.488], [5.92, 0.458, 18.53], [4.653, 2.676, 18.497], [-0.496, 2.682, 18.482], [2.075, 2.68, 18.5], [0.794, 4.913, 18.529], [3.358, 4.906, 18.521], [-1.776, 4.902, 18.484], [4.659, 4.207, 20.522], [-0.497, 4.18, 20.51], [2.078, 4.183, 20.538], [0.826, 6.392, 20.552], [3.347, 6.384, 20.551], [-1.761, 6.406, 20.465], [0.784, 1.953, 20.496], [3.394, 1.963, 20.496], [5.934, 1.986, 20.556]]}}, {"contact_face": "(013)", "contact_strains_percent": [2.5, 2.4], "area_angstrom2": 51.3, "formula": "Ni43Si68V18", "electron_barrier_eV": 0.5, "hole_barrier_eV": 0.62, "interface_energy_J_per_m2": -0.22, "rough_electron_barriers_at_the_semiconductors_upper_and_lower_faces_from_the_field_in_its_middle_eV": [0.43, 0.57], "depth_of_the_deepest_atom_whose_bonding_differs_from_the_bulks_angstrom": 3.9, "k_mesh": [4, 4, 1], "largest_force_eV_per_angstrom": 0.09, "relaxation_settled": true, "thickest_mixed_layer_angstrom": 2.7, "contact_atoms": 61, "contact_atoms_over_3.6_angstrom_from_the_semiconductors": 28, "structure_from_the_learned_potential": {"lattice_angstrom": [[7.693, 0.0, 0.0], [-3.846, 6.662, 0.0], [-3.233, 0.631, 38.377]], "species": ["V", "Ni", "Ni", "V", "Ni", "Ni", "V", "Ni", "Ni", "Si", "Si", "V", "Ni", "Ni", "Ni", "Ni", "Ni", "V", "Si", "Si", "Si", "Si", "Si", "Si", "Ni", "Si", "Si", "Si", "Si", "Si", "Si", "Si", "Si", "Si", "Si", "Si", "Si", "Si", "Si", "Si", "Si", "Si", "Si", "Si", "Si", "Si", "Si", "Si", "Si", "Si", "Si", "Si", "Si", "Si", "Si", "Si", "Si", "Si", "Si", "Si", "Si", "Si", "Si", "Si", "Si", "Si", "Si", "Si", "Si", "Si", "Si", "Si", "Si", "Si", "Si", "Si", "Si", "Si", "Ni", "Si", "Ni", "Si", "Si", "Ni", "Ni", "Ni", "Ni", "Ni", "Si", "V", "Si", "Si", "Si", "Ni", "V", "Ni", "Ni", "Ni", "Ni", "Ni", "V", "V", "Ni", "Ni", "Ni", "V", "V", "V", "Ni", "Ni", "Ni", "Ni", "Ni", "Ni", "V", "V", "V", "Ni", "Ni", "Ni", "Ni", "Ni", "Ni", "V", "V", "V", "Ni", "Ni", "Ni"], "cartesian_positions_angstrom": [[1.231, 4.157, -14.658], [-2.669, 6.456, -14.535], [3.736, 4.133, -14.526], [2.479, 6.474, -14.524], [2.488, 1.981, -14.439], [-1.354, 4.232, -14.487], [-0.107, 1.997, -14.459], [-0.058, 6.446, -14.46], [5.066, 2.0, -14.374], [-2.791, 4.939, -12.805], [0.001, 4.95, -12.618], [2.426, 0.437, -12.547], [2.427, 4.936, -12.55], [1.207, 2.841, -12.417], [5.08, 0.458, -12.369], [-0.042, 0.376, -12.355], [-1.357, 2.962, -12.333], [3.778, 2.656, -12.323], [0.063, 2.032, -10.749], [2.467, 6.237, -10.625], [2.351, 3.697, -10.539], [4.957, 3.87, -10.527], [3.659, 0.564, -10.526], [-2.636, 6.274, -10.509], [5.619, 1.782, -10.131], [-3.78, 6.576, -8.336], [1.929, 3.332, -8.255], [5.735, 3.259, -8.266], [-0.019, 6.663, -8.246], [5.809, 1.033, -7.503], [-0.03, 4.409, -7.515], [1.918, 1.115, -7.453], [3.856, 4.397, -7.424], [1.923, 1.11, -5.104], [0.0, 4.442, -5.104], [5.77, 1.11, -5.104], [3.846, 4.442, -5.104], [3.846, 2.221, -4.318], [1.923, 5.552, -4.318], [0.0, 2.221, -4.318], [-1.923, 5.552, -4.318], [3.846, 2.221, -1.963], [1.923, 5.552, -1.963], [0.0, 2.221, -1.963], [-1.923, 5.552, -1.963], [-1.923, 3.331, -1.178], [-3.846, 6.662, -1.178], [1.923, 3.331, -1.178], [0.0, 6.662, -1.178], [-1.923, 3.331, 1.178], [-3.846, 6.662, 1.178], [1.923, 3.331, 1.178], [0.0, 6.662, 1.178], [0.0, 4.442, 1.963], [1.923, 1.11, 1.963], [3.846, 4.442, 1.963], [5.77, 1.11, 1.963], [0.0, 4.442, 4.318], [1.923, 1.11, 4.318], [3.846, 4.442, 4.318], [5.77, 1.11, 4.318], [1.923, 5.552, 5.104], [3.846, 2.221, 5.104], [-1.923, 5.552, 5.104], [0.0, 2.221, 5.104], [1.922, 5.559, 7.439], [3.844, 2.238, 7.465], [-0.026, 2.224, 7.474], [-1.926, 5.549, 7.477], [3.861, 0.008, 8.207], [1.905, 3.346, 8.224], [3.83, 6.654, 8.242], [5.753, 3.337, 8.298], [1.891, 3.104, 10.54], [0.107, 6.646, 10.542], [7.649, 0.015, 10.589], [5.72, 3.281, 10.684], [1.985, 0.813, 11.497], [0.068, 2.182, 11.689], [-0.247, 4.593, 11.715], [3.771, 2.361, 11.72], [5.725, 1.049, 11.764], [3.759, 4.658, 11.843], [1.752, 3.826, 12.662], [5.489, 3.624, 13.304], [7.005, 0.878, 13.665], [4.441, 1.053, 13.743], [-0.568, 5.452, 13.848], [1.805, 5.747, 13.86], [1.897, 1.23, 13.865], [0.012, 3.047, 13.961], [-3.008, 5.682, 14.014], [3.436, 3.128, 14.074], [1.721, 4.047, 15.476], [5.699, 1.91, 15.753], [3.098, 6.278, 15.779], [4.384, 4.158, 15.801], [0.512, 1.81, 15.836], [-1.963, 6.366, 15.888], [3.122, 1.849, 15.886], [0.558, 6.404, 15.955], [-0.881, 4.086, 15.975], [-2.049, 4.85, 17.875], [3.129, 0.402, 17.884], [4.426, 2.625, 17.81], [1.824, 2.622, 17.819], [3.074, 4.809, 17.798], [0.546, 0.379, 17.888], [5.7, 0.41, 17.843], [-0.738, 2.605, 17.856], [0.551, 4.822, 17.812], [0.545, 3.361, 19.846], [1.823, 5.582, 19.839], [6.953, 1.146, 19.879], [4.395, 1.158, 19.872], [5.654, 3.349, 19.857], [-0.738, 5.583, 19.857], [4.36, 5.584, 19.86], [1.811, 1.157, 19.864], [3.09, 3.361, 19.835], [3.09, 1.897, 21.882], [4.355, 4.102, 21.847], [-2.041, 6.338, 21.849], [3.084, 6.343, 21.86], [0.54, 1.907, 21.898], [1.806, 4.1, 21.858], [-0.753, 4.092, 21.842], [0.51, 6.324, 21.871], [5.64, 1.909, 21.905]]}, "structure_relaxed_in_r2scan": {"lattice_angstrom": [[7.693, 0.0, 0.0], [-3.846, 6.662, 0.0], [-3.212, 0.657, 38.447]], "species": ["V", "Ni", "Ni", "V", "Ni", "Ni", "V", "Ni", "Ni", "Si", "Si", "V", "Ni", "Ni", "Ni", "Ni", "Ni", "V", "Si", "Si", "Si", "Si", "Si", "Si", "Ni", "Si", "Si", "Si", "Si", "Si", "Si", "Si", "Si", "Si", "Si", "Si", "Si", "Si", "Si", "Si", "Si", "Si", "Si", "Si", "Si", "Si", "Si", "Si", "Si", "Si", "Si", "Si", "Si", "Si", "Si", "Si", "Si", "Si", "Si", "Si", "Si", "Si", "Si", "Si", "Si", "Si", "Si", "Si", "Si", "Si", "Si", "Si", "Si", "Si", "Si", "Si", "Si", "Si", "Ni", "Si", "Ni", "Si", "Si", "Ni", "Ni", "Ni", "Ni", "Ni", "Si", "V", "Si", "Si", "Si", "Ni", "V", "Ni", "Ni", "Ni", "Ni", "Ni", "V", "V", "Ni", "Ni", "Ni", "V", "V", "V", "Ni", "Ni", "Ni", "Ni", "Ni", "Ni", "V", "V", "V", "Ni", "Ni", "Ni", "Ni", "Ni", "Ni", "V", "V", "V", "Ni", "Ni", "Ni"], "cartesian_positions_angstrom": [[1.219, 4.155, -14.701], [-2.686, 6.442, -14.585], [3.727, 4.088, -14.583], [2.467, 6.42, -14.544], [2.459, 1.967, -14.488], [-1.362, 4.205, -14.54], [-0.144, 1.968, -14.504], [-0.094, 6.427, -14.51], [5.044, 1.969, -14.406], [-2.806, 4.91, -12.857], [-0.02, 4.944, -12.65], [2.399, 0.439, -12.573], [2.398, 4.876, -12.577], [1.143, 2.798, -12.464], [5.045, 0.395, -12.398], [-0.061, 0.334, -12.384], [-1.413, 3.001, -12.348], [3.714, 2.572, -12.346], [0.002, 2.008, -10.766], [2.413, 6.197, -10.68], [2.31, 3.604, -10.582], [4.93, 3.852, -10.553], [3.631, 0.574, -10.545], [-2.73, 6.256, -10.476], [5.57, 1.763, -10.12], [-3.702, 6.628, -8.271], [1.962, 3.369, -8.267], [5.755, 3.273, -8.266], [0.022, 6.69, -8.248], [5.857, 1.045, -7.495], [-0.012, 4.431, -7.52], [1.974, 1.155, -7.421], [3.886, 4.428, -7.421], [1.923, 1.11, -5.104], [0.0, 4.442, -5.104], [5.77, 1.11, -5.104], [3.846, 4.442, -5.104], [3.846, 2.221, -4.318], [1.923, 5.552, -4.318], [0.0, 2.221, -4.318], [-1.923, 5.552, -4.318], [3.846, 2.221, -1.963], [1.923, 5.552, -1.963], [0.0, 2.221, -1.963], [-1.923, 5.552, -1.963], [-1.923, 3.331, -1.178], [-3.846, 6.662, -1.178], [1.923, 3.331, -1.178], [0.0, 6.662, -1.178], [-1.923, 3.331, 1.178], [-3.846, 6.662, 1.178], [1.923, 3.331, 1.178], [0.0, 6.662, 1.178], [0.0, 4.442, 1.963], [1.923, 1.11, 1.963], [3.846, 4.442, 1.963], [5.77, 1.11, 1.963], [0.0, 4.442, 4.318], [1.923, 1.11, 4.318], [3.846, 4.442, 4.318], [5.77, 1.11, 4.318], [1.923, 5.552, 5.104], [3.846, 2.221, 5.104], [-1.923, 5.552, 5.104], [0.0, 2.221, 5.104], [1.92, 5.576, 7.436], [3.847, 2.253, 7.462], [-0.032, 2.235, 7.478], [-1.924, 5.556, 7.473], [3.855, 0.027, 8.209], [1.904, 3.366, 8.219], [3.833, 6.664, 8.237], [5.749, 3.353, 8.316], [1.877, 3.135, 10.533], [0.093, 6.668, 10.546], [7.628, 0.012, 10.586], [5.721, 3.328, 10.7], [1.957, 0.833, 11.491], [0.06, 2.211, 11.66], [-0.229, 4.621, 11.723], [3.768, 2.343, 11.695], [5.732, 1.083, 11.746], [3.779, 4.656, 11.852], [1.778, 3.799, 12.656], [5.522, 3.572, 13.299], [7.022, 0.843, 13.642], [4.457, 1.035, 13.746], [-0.523, 5.362, 13.896], [1.807, 5.733, 13.839], [1.91, 1.231, 13.857], [0.021, 3.008, 13.948], [-2.958, 5.668, 13.973], [3.46, 3.102, 14.06], [1.683, 4.054, 15.456], [5.696, 1.902, 15.741], [3.095, 6.276, 15.77], [4.362, 4.155, 15.79], [0.499, 1.795, 15.838], [-1.973, 6.351, 15.89], [3.107, 1.847, 15.887], [0.542, 6.396, 15.95], [-0.904, 4.057, 15.986], [-2.046, 4.843, 17.877], [3.128, 0.393, 17.877], [4.447, 2.615, 17.8], [1.831, 2.621, 17.823], [3.07, 4.792, 17.787], [0.534, 0.37, 17.89], [5.696, 0.406, 17.844], [-0.741, 2.603, 17.863], [0.538, 4.816, 17.807], [0.557, 3.346, 19.844], [1.831, 5.564, 19.839], [6.959, 1.137, 19.888], [4.396, 1.146, 19.876], [5.664, 3.346, 19.877], [-0.74, 5.579, 19.859], [4.35, 5.587, 19.875], [1.807, 1.163, 19.882], [3.094, 3.351, 19.843], [3.099, 1.882, 21.904], [4.361, 4.093, 21.862], [-2.042, 6.329, 21.858], [3.081, 6.335, 21.879], [0.537, 1.911, 21.908], [1.814, 4.081, 21.877], [-0.762, 4.095, 21.865], [0.504, 6.317, 21.893], [5.632, 1.912, 21.925]]}}, {"contact_face": "(110)", "contact_strains_percent": [2.6, 2.1], "area_angstrom2": 51.3, "formula": "Ni42Si59V18", "electron_barrier_eV": 0.6, "hole_barrier_eV": 0.52, "interface_energy_J_per_m2": -0.27, "rough_electron_barriers_at_the_semiconductors_upper_and_lower_faces_from_the_field_in_its_middle_eV": [0.44, 0.76], "depth_of_the_deepest_atom_whose_bonding_differs_from_the_bulks_angstrom": 4.0, "k_mesh": [4, 4, 1], "largest_force_eV_per_angstrom": 0.114, "relaxation_settled": true, "thickest_mixed_layer_angstrom": 2.2, "contact_atoms": 60, "contact_atoms_over_3.6_angstrom_from_the_semiconductors": 27, "structure_from_the_learned_potential": {"lattice_angstrom": [[7.693, 0.0, 0.0], [-3.846, 6.662, 0.0], [-2.208, 2.323, 34.896]], "species": ["V", "V", "V", "Ni", "Ni", "Ni", "Ni", "Ni", "Ni", "Si", "Si", "V", "V", "Si", "Ni", "Ni", "Ni", "Ni", "Ni", "Si", "Si", "Ni", "Si", "Si", "Ni", "Si", "Si", "Si", "Si", "Si", "Si", "Si", "Si", "Si", "Si", "Si", "Si", "Si", "Si", "Si", "Si", "Si", "Si", "Si", "Si", "Si", "Si", "Si", "Si", "Si", "Si", "Si", "Si", "Si", "Si", "Si", "Si", "Si", "Si", "Si", "Si", "Si", "Si", "Si", "Si", "Si", "Si", "Si", "Si", "Si", "Si", "Si", "Si", "Ni", "Ni", "Ni", "V", "Ni", "Ni", "Si", "Si", "Si", "Si", "V", "Ni", "Ni", "V", "Ni", "Ni", "Ni", "Ni", "V", "Ni", "Ni", "Ni", "Ni", "Ni", "Ni", "V", "V", "V", "Ni", "Ni", "Ni", "Ni", "Ni", "Ni", "V", "V", "V", "Ni", "Ni", "Ni", "Ni", "Ni", "Ni", "V", "V", "V"], "cartesian_positions_angstrom": [[0.285, 4.172, -14.61], [-3.621, 6.366, -14.467], [4.115, 1.883, -14.419], [1.599, 6.329, -14.416], [1.554, 1.893, -14.42], [-1.031, 6.352, -14.419], [2.877, 4.127, -14.432], [-2.266, 4.178, -14.416], [-1.089, 1.966, -14.326], [0.36, 5.747, -12.595], [1.732, 3.336, -12.616], [0.198, 1.167, -12.526], [4.377, 3.231, -12.488], [-2.238, 5.631, -12.463], [-0.691, 3.713, -12.362], [2.766, 1.071, -12.26], [5.371, 0.948, -12.256], [2.931, 5.41, -12.127], [2.73, 3.187, -10.563], [0.498, 2.6, -10.526], [6.664, 0.398, -10.436], [5.903, 2.603, -10.457], [3.997, 1.198, -10.396], [4.681, 4.536, -10.386], [1.209, 0.132, -10.376], [1.925, 3.292, -8.385], [3.856, 0.078, -8.289], [3.854, 6.577, -8.272], [-1.857, 3.31, -8.299], [0.04, 4.475, -7.521], [1.904, 1.113, -7.475], [3.847, 4.364, -7.466], [5.8, 1.115, -7.426], [1.923, 1.11, -5.104], [0.0, 4.442, -5.104], [5.77, 1.11, -5.104], [3.846, 4.442, -5.104], [3.846, 2.221, -4.318], [1.923, 5.552, -4.318], [0.0, 2.221, -4.318], [-1.923, 5.552, -4.318], [3.846, 2.221, -1.963], [1.923, 5.552, -1.963], [0.0, 2.221, -1.963], [-1.923, 5.552, -1.963], [-1.923, 3.331, -1.178], [-3.846, 6.662, -1.178], [1.923, 3.331, -1.178], [0.0, 6.662, -1.178], [-1.923, 3.331, 1.178], [-3.846, 6.662, 1.178], [1.923, 3.331, 1.178], [0.0, 6.662, 1.178], [0.0, 4.442, 1.963], [1.923, 1.11, 1.963], [3.846, 4.442, 1.963], [5.77, 1.11, 1.963], [0.0, 4.442, 4.318], [1.923, 1.11, 4.318], [3.846, 4.442, 4.318], [5.77, 1.11, 4.318], [1.923, 5.552, 5.104], [3.846, 2.221, 5.104], [-1.923, 5.552, 5.104], [0.0, 2.221, 5.104], [-1.93, 5.39, 7.394], [1.914, 5.505, 7.421], [3.789, 2.078, 7.53], [0.039, 2.078, 7.533], [5.759, 3.22, 8.259], [-0.097, 6.507, 8.321], [3.926, 6.506, 8.32], [1.916, 3.343, 8.286], [1.916, 6.545, 9.531], [3.687, 3.19, 9.814], [0.151, 3.191, 9.816], [1.914, 1.115, 9.97], [-0.353, 5.615, 10.448], [4.185, 5.615, 10.446], [1.919, 4.565, 10.608], [4.267, 1.184, 10.615], [-0.436, 1.184, 10.615], [-1.928, 3.762, 10.583], [1.918, 2.436, 12.09], [4.533, 2.634, 12.328], [-0.697, 2.636, 12.328], [5.763, 0.098, 12.326], [3.183, 0.396, 12.439], [0.652, 0.395, 12.437], [0.629, 4.684, 12.507], [3.207, 4.682, 12.507], [-1.931, 4.968, 12.597], [-0.664, 4.096, 14.477], [3.2, 6.33, 14.394], [3.199, 1.959, 14.339], [4.497, 4.096, 14.48], [0.632, 6.334, 14.398], [0.637, 1.957, 14.338], [1.916, 4.054, 14.452], [-1.93, 6.378, 14.508], [5.764, 1.876, 14.331], [-0.628, 5.669, 16.45], [7.05, 1.246, 16.367], [3.187, 3.45, 16.453], [4.46, 5.671, 16.451], [4.48, 1.252, 16.374], [0.649, 3.445, 16.449], [1.916, 5.689, 16.461], [1.922, 1.244, 16.379], [5.764, 3.448, 16.481], [3.228, 0.544, 18.416], [-0.638, 2.732, 18.445], [3.2, 4.979, 18.471], [0.626, 0.549, 18.411], [4.454, 2.758, 18.465], [0.628, 4.966, 18.461], [5.776, 0.544, 18.41], [1.921, 2.774, 18.486], [-1.939, 4.943, 18.448]]}, "structure_relaxed_in_r2scan": {"lattice_angstrom": [[7.693, 0.0, 0.0], [-3.846, 6.662, 0.0], [-2.184, 2.28, 34.933]], "species": ["V", "V", "V", "Ni", "Ni", "Ni", "Ni", "Ni", "Ni", "Si", "Si", "V", "V", "Si", "Ni", "Ni", "Ni", "Ni", "Ni", "Si", "Si", "Ni", "Si", "Si", "Ni", "Si", "Si", "Si", "Si", "Si", "Si", "Si", "Si", "Si", "Si", "Si", "Si", "Si", "Si", "Si", "Si", "Si", "Si", "Si", "Si", "Si", "Si", "Si", "Si", "Si", "Si", "Si", "Si", "Si", "Si", "Si", "Si", "Si", "Si", "Si", "Si", "Si", "Si", "Si", "Si", "Si", "Si", "Si", "Si", "Si", "Si", "Si", "Si", "Ni", "Ni", "Ni", "V", "Ni", "Ni", "Si", "Si", "Si", "Si", "V", "Ni", "Ni", "V", "Ni", "Ni", "Ni", "Ni", "V", "Ni", "Ni", "Ni", "Ni", "Ni", "Ni", "V", "V", "V", "Ni", "Ni", "Ni", "Ni", "Ni", "Ni", "V", "V", "V", "Ni", "Ni", "Ni", "Ni", "Ni", "Ni", "V", "V", "V"], "cartesian_positions_angstrom": [[0.288, 4.175, -14.609], [-3.621, 6.38, -14.469], [4.11, 1.892, -14.427], [1.603, 6.347, -14.453], [1.542, 1.896, -14.449], [-1.036, 6.369, -14.459], [2.882, 4.125, -14.46], [-2.262, 4.173, -14.436], [-1.087, 1.97, -14.344], [0.367, 5.778, -12.624], [1.746, 3.33, -12.634], [0.21, 1.171, -12.537], [4.406, 3.211, -12.499], [-2.225, 5.632, -12.488], [-0.657, 3.762, -12.366], [2.78, 1.067, -12.276], [5.392, 0.95, -12.288], [2.963, 5.362, -12.119], [2.751, 3.096, -10.571], [0.474, 2.609, -10.527], [6.646, 0.382, -10.462], [5.889, 2.633, -10.464], [4.042, 1.14, -10.41], [4.654, 4.568, -10.436], [1.207, 0.155, -10.388], [1.937, 3.266, -8.384], [3.873, 0.071, -8.273], [3.834, 6.575, -8.284], [-1.841, 3.309, -8.295], [0.054, 4.47, -7.52], [1.904, 1.094, -7.467], [3.854, 4.367, -7.47], [5.804, 1.12, -7.405], [1.923, 1.11, -5.104], [0.0, 4.442, -5.104], [5.77, 1.11, -5.104], [3.846, 4.442, -5.104], [3.846, 2.221, -4.318], [1.923, 5.552, -4.318], [0.0, 2.221, -4.318], [-1.923, 5.552, -4.318], [3.846, 2.221, -1.963], [1.923, 5.552, -1.963], [0.0, 2.221, -1.963], [-1.923, 5.552, -1.963], [-1.923, 3.331, -1.178], [-3.846, 6.662, -1.178], [1.923, 3.331, -1.178], [0.0, 6.662, -1.178], [-1.923, 3.331, 1.178], [-3.846, 6.662, 1.178], [1.923, 3.331, 1.178], [0.0, 6.662, 1.178], [0.0, 4.442, 1.963], [1.923, 1.11, 1.963], [3.846, 4.442, 1.963], [5.77, 1.11, 1.963], [0.0, 4.442, 4.318], [1.923, 1.11, 4.318], [3.846, 4.442, 4.318], [5.77, 1.11, 4.318], [1.923, 5.552, 5.104], [3.846, 2.221, 5.104], [-1.923, 5.552, 5.104], [0.0, 2.221, 5.104], [-1.926, 5.348, 7.387], [1.915, 5.514, 7.416], [3.778, 2.06, 7.544], [0.056, 2.052, 7.543], [5.763, 3.17, 8.261], [-0.115, 6.493, 8.304], [3.943, 6.482, 8.314], [1.904, 3.363, 8.282], [1.91, 6.544, 9.532], [3.623, 3.178, 9.854], [0.21, 3.188, 9.888], [1.898, 1.035, 10.118], [-0.381, 5.655, 10.459], [4.192, 5.644, 10.471], [1.916, 4.605, 10.618], [4.285, 1.2, 10.624], [-0.474, 1.203, 10.63], [-1.935, 3.798, 10.544], [1.911, 2.472, 12.163], [4.522, 2.67, 12.328], [-0.71, 2.67, 12.338], [5.754, 0.134, 12.342], [3.182, 0.41, 12.469], [0.628, 0.413, 12.467], [0.614, 4.698, 12.504], [3.186, 4.683, 12.51], [-1.948, 4.985, 12.581], [-0.676, 4.12, 14.481], [3.195, 6.358, 14.419], [3.194, 1.978, 14.361], [4.489, 4.119, 14.471], [0.627, 6.35, 14.41], [0.639, 1.981, 14.351], [1.899, 4.121, 14.467], [-1.943, 6.411, 14.535], [5.763, 1.871, 14.311], [-0.635, 5.657, 16.471], [7.065, 1.232, 16.383], [3.207, 3.442, 16.471], [4.469, 5.639, 16.46], [4.476, 1.226, 16.378], [0.633, 3.435, 16.462], [1.922, 5.678, 16.476], [1.928, 1.246, 16.402], [5.762, 3.408, 16.458], [3.247, 0.505, 18.445], [-0.639, 2.702, 18.459], [3.207, 4.942, 18.496], [0.644, 0.505, 18.423], [4.483, 2.728, 18.462], [0.646, 4.93, 18.468], [5.797, 0.515, 18.425], [1.943, 2.732, 18.48], [-1.92, 4.92, 18.478]]}}], "notes_on_the_results": {"notes": ["in all of its cells the two crystals have mixed, so the interface isn't abrupt: the barrier there is that of the mixed layer found, and not of the contact's own crystal and face, and the interface energy includes the heat of that reaction, as far as this thin cell and short search let it go", "the search could add or remove atoms at the chemical potentials given, as if from a reservoir, and the interface energy includes what that gained; had the two crystals been their only source, with pure elements left over, the same cells would give −0.03 J/m², or less if those elements reacted in turn"]}, "run_times": ["structure search with the learned potential PET-MAD, 8 runs (117 to 192 atoms): 536 to 1,287 s each on 16 vCPUs (AMD EPYC, Intel Xeon).", "r²SCAN relaxation in our DFT code, 4 runs (119 to 129 atoms): 71 to 186 s each on 16 vCPUs (AMD EPYC, Intel Xeon).", "r²SCAN single point in our DFT code (129 atoms): 651 s on 16 vCPUs (Intel Xeon).", "r²SCAN single point in our DFT code, 3 runs (119 to 129 atoms): 126 to 155 s each on 16 vCPUs (AMD EPYC, Intel Xeon)."]}